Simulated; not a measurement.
{"formula": "LaYPdAu", "space_group": "Amm2", "property": "Mössbauer parameters", "of": {"nucleus": "197Au"}, "method": {"name": "r²SCAN", "program": "dft", "known_error": "Those of linear gold(I) were 11 to 38% too small, and those of square-planar gold(III) up to 1.9 mm/s off, most of all where the measured one is near zero."}, "notes": ["Spin–orbit coupling is left out, which can move the gradients at and beside Au. In our tests it moved some heavy elements' by next to nothing, and Bi's in Bi₂Se₃ by over half.", "The line was fitted to shifts from −1.47 to +2.45 mm/s, so one outside that range may be further off."], "values": {"sites": {"Au": {"isomer_shift_mm_per_s": null, "quadrupole_splitting_mm_per_s": 1.98, "Vzz_1e21_V_per_m2": 18.6, "asymmetry": 0.11, "Vzz_axis": "along b"}}}, "structure": {"cell": {"a": 4.792, "b": 3.908, "c": 10.656}, "sites": [["La", "2a", 0, 0, 0], ["Y", "2b", 0.5, 0, 0.2748], ["Pd", "2a", 0, 0, 0.7267], ["Au", "2b", 0.5, 0, 0.5586]], "relaxed_in": "r²SCAN", "starting_structure": "a calculated one from the Alexandria database"}, "ground_state": {"method": "r²SCAN", "program": "dft", "energy_above_hull_meV_per_atom": 23, "magnetic_order": "none"}, "notes_on_the_results": {"notes": ["The parameters are for atoms at rest. Velocities are for the γ ray of 77.3 keV. The splitting has the sign of eQVzz, for the ground level's tabulated quadrupole moment Q of +547 mb (Stone, IAEA, INDC(NDS)-0833, 2021).", "At Au the isomer shift comes out as +7.28 mm/s.", "By Löwdin's projections in the DFT code, Au's d orbitals hold 9.55 electrons, and dxy + dx²−y² − (dxz + dyz)/2 − dz² is −0.01, with z along the axis of Vzz. These counts move charge from anions to cations, so they compare only between sites with like neighbours, and to about 0.03 electron. A positive imbalance makes Vzz more positive, but uneven p orbitals, which aren't counted, often outweigh it.", "The isomer shift is against a source in Pt, from the density at the nucleus by a straight line that is fitted to the measured shifts of 12 sites. It misses those by nearly a fifth of their range, so the shift isn't given as a value."]}, "run_times": {"this_property": ["r²SCAN single point with electric field gradients (4 atoms, 9,996 k-points): 50 s on 16 vCPUs (Intel Xeon).", "r²SCAN single point with electric field gradients on a coarser k-mesh as a check (4 atoms, 4,320 k-points): 92 s on 4 vCPUs (Intel Xeon).", "r²SCAN single point (4 atoms, 2,058 k-points): 56 s on 4 vCPUs (AMD EPYC).", "Together these used 23 vCPU-minutes."]}}